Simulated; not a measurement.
{"formula": "In2HfI6", "space_group": "R-3", "property": "Bader charges", "method": {"name": "r²SCAN+rVV10, with Bader's analysis of the density", "program": "our DFT code", "known_error": "In our tests on over 100 crystals, our DFT code's and VASP's mean charges of an element differed by 0.01 e in the median, and by about 0.3 e at most, in perchlorates, where our DFT code's match a calculation with all the electrons."}, "notes": ["A Bader charge is not an oxidation state: in a salt it's usually smaller, and in an alloy it also counts how the atoms share the space.", "Our own script averages the atoms' charges, and gives any maximum of the density on a bond between two like atoms of a non-metal or metalloid to those atoms.", "The values leave out spin–orbit coupling.", "The remaining notes are on the crystal's structure and ground state.", "The gap of a halide in r²SCAN+rVV10 is typically 25 to 35% too narrow, by our tests.", "With spin–orbit coupling a gap in r²SCAN+rVV10 is usually too narrow, so it needn't be nearer the real one than the gap without."], "caution": "The crystal's structure or ground state is in some doubt; see the notes after the results.", "values": {"mean_charges_e": {"In": 0.68, "Hf": 2.06, "I": -0.57}, "mean_basin_volumes_Å3": {"In": 32.6, "Hf": 14.1, "I": 46.4}}, "structure": {"cell": {"a": 8.019, "c": 19.287}, "sites": [["In", "6c", 0, 0, 0.2969], ["Hf", "3a", 0, 0, 0], ["I", "18f", 0.0751, 0.3202, 0.0847]], "relaxed_in": "r²SCAN+rVV10", "starting_structure": "a calculated one, made by putting other elements into a structure from the Materials Project or the Crystallography Open Database and relaxing it with the learned potential PET-OMat"}, "ground_state": {"method": "r²SCAN+rVV10", "program": "our DFT code", "energy_above_hull_meV_per_atom": 12, "magnetic_order": "none"}, "notes_on_the_results": {"notes": ["The remaining notes are on the crystal's structure and ground state.", "The crystal's relaxation moved far from the starting structure.", "The crystal lies 12 meV per atom above another structure of this formula, one from OQMD in space group P2_1/c."]}, "run_times": {"this_property": ["Our DFT code, r²SCAN+rVV10 single point with Bader charges (9 atoms, 5×5×5 k-mesh): 45 s on 4 vCPUs (Intel Xeon)."]}}